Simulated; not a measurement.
{"formula": "La2Pd4SnSb3", "space_group": "P-4m2", "property": "electric field gradients and quadrupole couplings", "method": {"name": "r²SCAN", "program": "our DFT code", "known_error": "In our tests on 74 crystals, 83 quadrupole couplings of various elements lay typically 10% from the measured ones, and within 25% four times in five, though small ones can be far off."}, "notes": ["The gradients are for atoms at rest. Vzz is the tensor's principal value of largest size. A coupling is the size of eQVzz/h, for the isotope's tabulated quadrupole moment Q (Stone, IAEA, INDC(NDS)-0833, 2021). A site's number counts its element's sites in the structure's order.", "Spin–orbit coupling is left out, which can move the gradients at and beside Sn and Sb. In our tests it moved some heavy elements' by next to nothing, and Bi's in Bi₂Se₃ by over half."], "caution": "Some of these results are doubtful; see the notes after them.", "values": {"sites": {"La": {"Vzz_1e21_V_per_m2": 2.88, "asymmetry": 0.81, "isotope": "139La", "quadrupole_coupling_size_MHz": 14.3, "highest_NQR_line_MHz": 2.86}, "Pd1": {"Vzz_1e21_V_per_m2": -0.91, "asymmetry": 0.0, "isotope": "105Pd", "quadrupole_coupling_size_MHz": 14.4, "highest_NQR_line_MHz": 4.33}, "Pd2": {"Vzz_1e21_V_per_m2": -1.05, "asymmetry": 0.0, "isotope": "105Pd", "quadrupole_coupling_size_MHz": 16.8, "highest_NQR_line_MHz": 5.03}, "Pd3": {"Vzz_1e21_V_per_m2": -1.54, "asymmetry": 0.18, "isotope": "105Pd", "quadrupole_coupling_size_MHz": 24.6, "highest_NQR_line_MHz": 7.33}, "Sn": {"Vzz_1e21_V_per_m2": -17.7, "asymmetry": 0.0}, "Sb1": {"Vzz_1e21_V_per_m2": -16.6, "asymmetry": 0.0, "Vzz_axis": "along c", "isotope": "121Sb", "quadrupole_coupling_size_MHz": 218, "highest_NQR_line_MHz": 65.5}, "Sb2": {"Vzz_1e21_V_per_m2": 3.19, "asymmetry": 0.4, "Vzz_axis": "along c (towards a neighbouring Pd)", "isotope": "121Sb", "quadrupole_coupling_size_MHz": 41.9, "highest_NQR_line_MHz": 12.2}}}, "structure": {"cell": {"a": 4.6, "c": 10.788}, "sites": [["La", "2g", 0, 0.5, 0.2396], ["Pd", "1a", 0, 0, 0], ["Pd", "1b", 0.5, 0.5, 0], ["Pd", "2g", 0, 0.5, 0.6294], ["Sn", "1c", 0.5, 0.5, 0.5], ["Sb", "1d", 0, 0, 0.5], ["Sb", "2g", 0, 0.5, 0.8707]], "relaxed_in": "r²SCAN", "starting_structure": "a calculated one from the Alexandria database"}, "ground_state": {"method": "r²SCAN", "program": "our DFT code", "energy_above_hull_meV_per_atom": 6, "magnetic_order": "none"}, "notes_on_the_results": {"notes": ["By Löwdin's projections, Sb1's p orbital along the axis of Vzz holds 1.29 electrons, and the two across it 1.07 each on average; Sb2's p orbital along the axis of Vzz holds 1.18 electrons, and the two across it 1.22 each on average. These counts move charge from anions to cations, so they compare only between sites with like neighbours, and to about 0.03 electron. In our tests such counts followed large changes of a gradient, but not always those of about 10%.", "The gradient at Pd1, Pd2 and Pd3 is what is left of large parts that cancel. In our repeats of gradients over 0.3 × 10²¹ V/m² that passed our other checks, our DFT code's and VASP's sizes differed by over a quarter at 3 of 36 sites of Pd and 12 of 55 of Pt.", "At La, Pd1, Pd2, Pd3 and Sn, a coarser mesh of k-points may change the gradient by up to a quarter, or by 0.04 × 10²¹ V/m² where it is small.", "Where the asymmetry is near 1, Vzz's sign and axis say little."]}, "run_times": {"this_property": ["Our DFT code, r²SCAN single point with electric field gradients (10 atoms, 1,690 k-points): 36 s on 16 vCPUs (AMD EPYC).", "Our DFT code, r²SCAN single point with electric field gradients (10 atoms, 784 k-points): 59 s on 4 vCPUs (AMD EPYC).", "Our DFT code, r²SCAN single point (10 atoms, 384 k-points): 51 s on 4 vCPUs (AMD EPYC).", "Together these used 17 vCPU-minutes."]}}